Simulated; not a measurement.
{"formula": "V2Ni9As", "space_group": "P4/mmm", "property": "plasma frequency and Fermi velocity", "method": {"name": "r²SCAN", "program": "The DFT code and BoltzTraP2 26.3.1", "known_error": "In our tests on 28 metals, its plasma frequencies missed the measured ones by 13% in the median and were mostly too high, most of all in the magnets Fe and FeSn, at 1.7 and 2.6 times the measured."}, "notes": ["BoltzTraP2 interpolated the bands from 371 irreducible k-points. The sums over the Fermi surface are at 300 K, without spin–orbit coupling. The plasma frequency is Drude's, unscreened. All electrons are taken to have one mean free path λ, which isn't calculated. Correlations that make electrons heavier are left out.", "These are the figures of the magnetic order that is given, and can change much with that order.", "The remaining notes are on the crystal's structure and ground state.", "r²SCAN can give a metal moments that are too large, or that the real one lacks, and can choose the wrong order."], "caution": "The crystal's structure or ground state is in some doubt; see the notes after the results.", "structure": {"cell": {"a": 3.521, "c": 10.678}, "sites": [["V", "2g", 0, 0, 0.3327], ["Ni", "1c", 0.5, 0.5, 0], ["Ni", "2e", 0, 0.5, 0.5], ["Ni", "2h", 0.5, 0.5, 0.3364], ["Ni", "4i", 0, 0.5, 0.1732], ["As", "1a", 0, 0, 0]], "relaxed_in": "r²SCAN", "starting_structure": "a calculated one from the Alexandria database"}, "values": {"plasma_frequency_eV": 2.41, "rms_fermi_velocity_1e5_m_per_s": 1.7, "resistivity_times_mean_free_path_1e-16_ohm_m2": 16.6, "lowest_plasma_frequency_eV": 1.73, "highest_plasma_frequency_eV": 2.68, "resistivity_times_mean_free_path_along_best_axis_1e-16_ohm_m2": 13.0, "resistivity_times_mean_free_path_along_worst_axis_1e-16_ohm_m2": 35.9, "spin_polarisation_of_current_percent": 34}, "ground_state": {"method": "r²SCAN", "program": "dft", "energy_above_hull_meV_per_atom": 52, "magnetic_order": "ferromagnetic", "kind_of_order_is_decided_in_this_method": false}, "notes_on_the_results": {"notes": ["The plasma frequency is 2.68 eV in the ab plane and 1.73 along c, with a root mean square of 2.41.", "The resistivity times λ is 13.0 × 10⁻¹⁶ Ω m² in the ab plane and 35.9 along c, with a harmonic mean of 16.6.", "The mean plasma frequency is 1.97 eV for the majority spin and 1.38 eV for the minority spin, which add in squares. In these sums the two spins have 0.62 and 0.23 states per eV and atom, with root-mean-square velocities of 1.63 and 1.88 × 10⁵ m/s. With one relaxation time, the current's spin polarisation is 34%, in favour of the majority spin.", "The remaining notes are on the crystal's structure and ground state.", "The magnetic order is undecided, since the lowest states are too close to rank with confidence."]}, "run_times": {"this_property": ["r²SCAN single point with band energies, 5 runs (12 atoms, 784 k-points, spin-polarised): from 26 s (bands at 72 k-points) to 96 s (bands at 320 k-points) on 16 vCPUs (Intel Xeon), summing to 4.2 min.", "BoltzTraP2, band interpolation and Boltzmann transport, 3 runs (12 atoms): from 9 s (24 bands, 162 irreducible k-points) to 12 s (24 bands, 371 irreducible k-points) on 4 vCPUs (AMD EPYC), summing to 31 s.", "Together these used 70 vCPU-minutes."]}}